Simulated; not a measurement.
{"material": "amorphous Sn₁₁Te₈₉", "family": "infrared chalcogenide glasses", "design": {"base": "Te", "second": "Sn", "second_percent": 11, "third": null, "third_percent": 0, "fourth": null, "fourth_percent": 0}, "nominal_atomic_percent": {"Sn": 11.0, "Te": 89.0}, "method": "One cell of this glass, which learned potentials quenched from the melt and DFT then relaxed. One cell's values scatter about the glass's. The melts were cooled under a load, which was chosen to bring six trial glasses near their measured densities. So fast a quench leaves more disorder than a real glass has, and the composition may really crystallise or unmix. VASP then calculated the cells in r²SCAN+rVV10 at one k-point, without spin. A cell counts as relaxed if no force is over 0.15 eV/Å. A learned potential proposes how the ions follow a strain or a field, and directions in which it slides are pinned. That can leave one cell's modulus a fifth too high. The moduli are Voigt's averages, an upper bound. Neighbours are counted within 0.4 Å of the sum of their covalent radii but not across four-membered rings, and their means are over the atoms. The mean bond length averages each kind of bond's median. The formation energy is from the elements' crystals and molecules, whose runs had their own cutoff and k-meshes, with no correction. The electrons' responses are plain r²SCAN's. The spectrum is of independent electrons on a finer mesh, with the empty bands raised by HSE06's shift. Tauc's line is fitted where α is 100,000 to 400,000 per cm. The index is at 1550 nm, from that spectrum alone. The index leaves out the defects' absorption, below the Tauc gap or under 0.25 eV in r²SCAN. A nearly gapless cell's index can be a fifth from the others'.", "check_against_measurements": {"summary": "Against measurements on chalcogenide films and glasses, this method's mean error, and its root-mean-square error in a change, were: density 3% low and 4% (32 cases, and 1 with no value); Young's modulus 14% low and 20% (32 cases); index 7% high and 11% (18 cases); dielectric constant κ 4% high and 24% (8 cases, and 2 with no value); Tauc gap 22% low and 29% (27 cases). Over amorphous materials of all sorts, they were 1% high and 2% for 50 bond lengths, and 1% high and 13% for 53 coordination numbers. Between like materials the Tauc gap did no better than predicting no change. There were too few cases to judge dielectric constant κ. No formation energy or thermal conductivity was compared.", "properties": {"density": {"bar": "met", "least_change_taken_as_resolved": "10%"}, "Young's modulus": {"bar": "missed, with an error in a change of 20%, against a bar of 13% and 44% for predicting no change", "least_change_taken_as_resolved": "22%"}, "refractive index": {"bar": "missed, with an error in a change of 11%, against a bar of 3.5% and 22% for predicting no change", "least_change_taken_as_resolved": "13%"}, "mean bond length": {"bar": "missed, with an error in a change of 2.7% among films, against a bar of 2% and 22% for predicting no change", "least_change_taken_as_resolved": "4%"}, "mean coordination number": {"bar": "missed, with an error in a change of 13% (15% among films), against a bar of 10% and 69% for predicting no change", "least_change_taken_as_resolved": "17%"}}, "failed": {"Tauc gap, between like materials": "an error in a change of 29%, against a bar of 9% and 24% for predicting no change"}}, "atoms_in_the_cell": {"Sn": 11, "Te": 89}, "density_g_per_cm3": 5.897, "youngs_modulus_gpa": 22.177, "mean_coordination": 2.72, "mean_bond_length_angstrom": 2.947, "formation_energy_ev_per_atom": 0.059, "refractive_index": 5.408, "bulk_modulus_gpa": 18.864, "shear_modulus_gpa": 8.503, "hse06_gap_between_levels_at_gamma_ev": 0.421, "failures": ["It gave no response to a field. Its gap in r²SCAN is under 0.25 eV, which is too narrow for a finite field."], "structure_from_the_learned_potential": {"cubic_cell_side_angstrom": 15.066, "positions_angstrom": {"Sn": [[8.181, 1.322, 8.591], [11.308, 2.306, 12.376], [11.746, 4.778, 9.134], [1.978, 13.79, 4.819], [5.463, 3.725, 12.427], [11.127, 14.136, 6.964], [5.939, 14.658, 3.547], [2.183, 9.58, 3.175], [12.088, 8.099, 12.833], [14.425, 1.969, 6.376], [10.596, 2.92, 5.305]], "Te": [[7.727, 8.034, 7.795], [7.956, 13.168, 0.678], [3.996, 13.086, 9.732], [12.659, 13.522, 14.495], [0.044, 13.905, 2.502], [1.653, 5.467, 2.315], [10.678, 10.073, 0.755], [6.566, 5.079, 8.642], [10.071, 14.884, 12.985], [5.003, 1.334, 14.33], [4.073, 8.842, 12.755], [5.241, 12.89, 14.271], [1.523, 11.856, 13.85], [13.127, 11.609, 8.826], [1.788, 1.932, 4.577], [6.437, 10.112, 9.022], [12.819, 14.917, 4.754], [3.786, 14.841, 12.019], [11.579, 7.506, 6.143], [9.912, 5.358, 6.938], [3.711, 2.037, 6.797], [8.489, 5.739, 12.553], [1.395, 9.458, 11.915], [13.177, 9.081, 10.005], [4.61, 14.48, 6.298], [7.571, 2.421, 5.582], [4.195, 5.557, 3.759], [7.801, 1.179, 1.388], [2.101, 10.232, 9.328], [11.323, 11.41, 13.058], [7.121, 12.511, 11.675], [2.528, 6.918, 0.078], [10.16, 0.739, 2.858], [7.172, 13.668, 7.709], [5.058, 5.355, 15.027], [3.14, 7.286, 7.529], [14.639, 8.428, 0.195], [10.688, 6.92, 0.094], [6.9, 5.19, 5.21], [2.181, 10.923, 5.846], [8.746, 14.55, 5.265], [5.432, 6.425, 10.789], [0.471, 8.068, 8.426], [5.581, 2.449, 9.332], [14.789, 13.502, 12.542], [14.255, 3.92, 0.108], [13.775, 5.776, 7.208], [3.116, 2.686, 0.791], [4.992, 11.26, 5.383], [8.046, 10.34, 15.051], [10.382, 8.299, 9.078], [11.129, 3.575, 14.879], [2.104, 1.62, 10.579], [0.689, 3.906, 8.357], [11.472, 13.131, 10.618], [0.306, 7.606, 4.221], [9.478, 8.983, 11.693], [8.287, 3.531, 14.465], [13.106, 5.742, 11.453], [1.33, 13.9, 9.441], [12.302, 2.022, 8.452], [4.732, 8.284, 4.569], [2.409, 4.907, 6.225], [14.679, 11.013, 1.792], [7.715, 4.952, 2.515], [2.783, 5.838, 10.241], [10.654, 12.932, 1.778], [14.132, 9.608, 5.857], [13.547, 4.172, 4.493], [7.574, 0.197, 11.668], [4.495, 2.179, 3.176], [2.497, 3.862, 12.381], [4.286, 10.344, 0.056], [12.905, 7.032, 1.852], [12.701, 10.93, 3.839], [6.756, 7.412, 14.167], [13.883, 1.793, 11.377], [9.468, 3.549, 10.679], [10.391, 4.818, 3.109], [13.789, 2.301, 2.349], [6.515, 8.981, 2.409], [8.827, 11.794, 9.427], [10.733, 11.239, 6.373], [2.245, 13.947, 0.764], [8.605, 11.198, 4.531], [8.84, 8.506, 3.808], [3.991, 12.469, 2.776], [14.981, 14.096, 7.002], [14.9, 1.387, 13.994]]}}, "structure_relaxed_by_dft": {"cubic_cell_side_angstrom": 15.277, "positions_angstrom": {"Sn": [[8.196, 1.384, 9.053], [11.574, 2.151, 12.709], [12.016, 4.634, 9.205], [1.813, 14.027, 4.881], [5.414, 4.219, 12.579], [11.241, 14.178, 7.146], [5.927, 14.899, 3.694], [2.202, 9.731, 3.182], [12.38, 8.036, 12.864], [14.733, 1.967, 6.423], [10.713, 2.893, 5.491]], "Te": [[7.864, 8.192, 7.976], [7.975, 13.208, 0.665], [3.934, 13.012, 9.957], [12.708, 13.404, 14.616], [15.209, 14.001, 2.463], [1.762, 5.501, 2.375], [10.609, 9.746, 0.391], [6.786, 5.369, 8.924], [10.33, 14.941, 13.277], [5.122, 1.626, 14.228], [4.098, 9.145, 13.011], [5.496, 13.241, 14.382], [1.574, 12.207, 14.005], [13.276, 11.837, 8.93], [1.87, 2.064, 4.558], [6.599, 10.334, 9.139], [13.145, 14.986, 5.043], [3.686, 0.101, 12.399], [11.309, 7.431, 6.271], [9.944, 5.225, 7.266], [3.644, 2.184, 6.736], [8.449, 5.431, 12.788], [1.516, 9.794, 11.967], [13.373, 9.261, 10.008], [4.466, 14.725, 6.408], [7.697, 2.486, 5.647], [4.268, 5.727, 3.863], [8.166, 1.041, 1.732], [2.198, 10.521, 9.363], [11.317, 11.299, 13.126], [7.343, 12.685, 11.658], [2.531, 7.086, 0.21], [10.629, 0.155, 2.823], [7.028, 13.998, 7.8], [5.172, 5.569, 0.044], [3.205, 7.39, 7.631], [14.915, 8.476, 0.144], [10.988, 6.652, 15.24], [7.031, 5.328, 5.356], [1.95, 11.09, 5.846], [8.701, 14.776, 5.591], [5.275, 6.747, 10.832], [0.505, 8.246, 8.522], [5.679, 2.783, 9.733], [14.822, 13.549, 12.665], [14.542, 3.783, 0.197], [13.816, 5.787, 7.184], [3.339, 2.81, 0.831], [4.87, 11.53, 5.433], [7.971, 10.425, 15.119], [10.551, 8.422, 9.173], [11.295, 3.504, 15.246], [2.156, 1.968, 10.911], [0.578, 4.003, 8.259], [11.612, 13.302, 10.774], [0.313, 7.698, 4.213], [9.708, 8.779, 11.92], [8.468, 3.293, 14.909], [13.403, 5.749, 11.384], [1.486, 14.304, 9.941], [12.482, 1.935, 8.478], [4.756, 8.636, 4.684], [2.502, 5.069, 6.16], [14.876, 11.11, 1.73], [8.103, 5.638, 2.809], [2.664, 5.981, 10.26], [10.655, 12.698, 2.061], [14.439, 9.68, 5.92], [13.702, 4.135, 4.587], [7.781, 0.174, 11.889], [5.3, 2.391, 2.753], [2.402, 4.25, 12.631], [4.323, 10.807, 15.252], [13.14, 7.113, 1.804], [12.962, 10.94, 3.82], [6.859, 7.481, 14.193], [14.097, 1.829, 11.517], [9.746, 3.412, 10.978], [10.771, 4.901, 3.356], [14.179, 2.161, 2.459], [6.417, 9.268, 2.403], [9.007, 12.111, 9.438], [10.87, 11.335, 6.286], [2.121, 14.294, 0.733], [8.983, 11.489, 4.271], [8.797, 8.547, 3.589], [3.889, 12.795, 2.873], [0.004, 14.484, 7.459], [15.007, 1.299, 14.128]]}}, "run_times": ["melt and quench on a learned NEP in LAMMPS, and an anneal on PET-MAD-S 1.6, 6 runs (100 atoms): 614 to 825 s each on 4 vCPUs (Intel Xeon).", "r²SCAN+rVV10 relaxation in VASP, 6 runs (100 atoms): 725 to 2,831 s each on 16 vCPUs (AMD EPYC, Intel Xeon).", "r²SCAN response to a field in VASP, with no result, 3 runs: 128 to 144 s each on 16 vCPUs (AMD EPYC).", "r²SCAN+rVV10 elastic constants in VASP, 6 runs (100 atoms): 1,142 to 2,192 s each on 16 vCPUs (AMD EPYC).", "HSE06 levels in VASP, 4 runs (100 atoms): 187 to 392 s each on 16 vCPUs (AMD EPYC).", "r²SCAN optical spectrum in VASP, 4 runs (100 atoms): 408 to 1,029 s each on 16 vCPUs (AMD EPYC, Intel Xeon).", "r²SCAN response to a field in VASP (100 atoms): 5,621 s on 16 vCPUs (AMD EPYC).", "r²SCAN+rVV10 force constants in VASP (100 atoms): 1,184 s on 16 vCPUs (AMD EPYC)."]}